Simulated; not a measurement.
{"formula": "YPtAl2", "space_group": "Cmcm", "property": "electric field gradients and quadrupole couplings", "method": {"name": "r²SCAN", "program": "dft", "known_error": "These runs use's own PAW data, which differ from the ground state's."}, "notes": ["The gradients are for atoms at rest. Vzz is the tensor's principal value of largest size. A coupling is the size of eQVzz/h, for the isotope's tabulated quadrupole moment Q (Stone, IAEA, INDC(NDS)-0833, 2021).", "Spin–orbit coupling is left out, which can move the gradients at and beside Pt. In our tests it moved some heavy elements' by next to nothing, and Bi's in Bi₂Se₃ by over half.", "We haven't compared a gradient at Pt with measurement, so the known error doesn't cover it."], "caution": "Some of these results are doubtful; see the notes after them.", "values": {"sites": {"Y": {"Vzz_1e21_V_per_m2": -8.96, "asymmetry": 0.77}, "Pt": {"Vzz_1e21_V_per_m2": 12.3, "asymmetry": 0.1, "Vzz_axis": "along c"}, "Al": {"Vzz_1e21_V_per_m2": 2.2, "asymmetry": 0.14, "isotope": "27Al", "quadrupole_coupling_size_MHz": 7.78, "highest_NQR_line_MHz": 2.33}}}, "structure": {"cell": {"a": 4.228, "b": 10.358, "c": 6.949}, "sites": [["Y", "4c", 0, 0.0683, 0.25], ["Pt", "4c", 0, 0.7874, 0.25], ["Al", "8f", 0, 0.3506, 0.0544]], "relaxed_in": "r²SCAN", "starting_structure": "a calculated one from the Alexandria database"}, "ground_state": {"method": "r²SCAN", "program": "dft", "energy_above_hull_meV_per_atom": 0, "magnetic_order": "none"}, "notes_on_the_results": {"notes": ["By Löwdin's projections in the DFT code, Pt's d orbitals hold 8.98 electrons, and dxy + dx²−y² − (dxz + dyz)/2 − dz² is +0.03, with z along the axis of Vzz. These counts move charge from anions to cations, so they compare only between sites with like neighbours, and to about 0.03 electron. A positive imbalance makes Vzz more positive, but uneven p orbitals, which aren't counted, often outweigh it.", "The gradient at Pt is what is left of large parts that cancel.", "At Y and Al, a coarser mesh of k-points may change the gradient by up to a quarter, or by 0.04 × 10²¹ V/m² where it is small."]}, "run_times": {"this_property": ["r²SCAN single point with electric field gradients (8 atoms, 2,700 k-points): 1.8 min on 4 vCPUs (Intel Xeon).", "r²SCAN single point with electric field gradients on a coarser k-mesh as a check (8 atoms, 1,344 k-points): 39 s on 4 vCPUs (Intel Xeon).", "r²SCAN single point (8 atoms, 576 k-points): 22 s on 4 vCPUs (AMD EPYC).", "Together these used 11 vCPU-minutes."]}}